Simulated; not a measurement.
{"formula": "AlWO4", "space_group": "Cmmm", "property": "effective masses", "method": {"name": "r²SCAN+U without spin–orbit coupling or phonons, as the bare bands' conductivity masses, averaged over each edge's carriers at 300 K", "program": "The DFT code and BoltzTraP2 26.3.1", "known_error": "We have no test on magnets or on bands as narrow as its electrons', whose masses depend strongly on the functional and the U, and whose real carriers often hop as small polarons."}, "notes": ["A carrier's mass is the harmonic mean over directions.", "The distance to the next band is the least at one k-point, among the states within 0.1 eV of the edge.", "Spin–orbit coupling on its heavy atoms can change the masses markedly.", "The moments are held in their order, which a real crystal may have lost at 300 K. Another order, even of nearly the same energy, can halve or double a heavy mass.", "These masses can depend strongly on the U, and with the same U two codes differed by a quarter in one of our tests. Real carriers in such a crystal may hop as small polarons, which are left out.", "The remaining notes are on the crystal's structure and ground state.", "A measured crystal that otherwise matches it is reported with a distortion to a lower symmetry, which the calculated one lacks.", "The gap in r²SCAN+U may be too narrow, but a U on Mo or W can also open a gap in a crystal that is really a metal.", "The magnetic orders were compared without spin–orbit coupling, which is strong on W, and can change which is lowest.", "r²SCAN+U can choose the wrong magnetic order, or give one to a crystal that really has none.", "A U can give moments to a compound with one d electron that really has none, as it does the metal SrVO₃, and VO₂, whose ions really pair."], "caution": "The crystal's structure or ground state is in some doubt; see the notes after the results.", "values": {"electron_mass_mₑ": 4.7, "electron_masses_by_direction_mₑ": {"along b": 3.4, "along a": 5.2, "along c": 6.8}, "electron_density_of_states_mass_mₑ": 6.5, "effective_density_of_conduction_states_at_300_K_per_cm3": 4.1e+20, "distance_to_the_next_conduction_band_of_its_spin_eV": 0.14, "hole_mass_mₑ": 2.1, "hole_masses_by_direction_mₑ": {"along c": 0.76, "along b": 13, "along a": 40}, "hole_density_of_states_mass_mₑ": 7.1, "effective_density_of_valence_states_at_300_K_per_cm3": 4.8e+20, "distance_to_the_next_valence_band_of_its_spin_eV": 1.52}, "structure": {"cell": {"a": 6.304, "b": 6.467, "c": 2.961}, "sites": [["Al", "2a", 0, 0, 0], ["W", "2c", 0.5, 0, 0.5], ["O", "4h", 0.1973, 0, 0.5], ["O", "4i", 0, 0.2906, 0]], "relaxed_in": "r²SCAN+U (U = 3 eV on W)", "starting_structure": "a calculated one from the Materials Project"}, "ground_state": {"method": "r²SCAN+U", "program": "dft", "energy_above_hull_meV_per_atom": 7, "magnetic_order": "antiferromagnetic"}, "notes_on_the_results": {"notes": ["The magnetic cell is twice as large as the crystal's primitive cell. That folds the bands, so the next band can be the same one, brought from another wavevector.", "The remaining notes are on the crystal's structure and ground state.", "The crystal lies 7 meV per atom above another structure of this formula, a measured one (COD 1544388) in space group C2/m.", "Two compounds that might be among its lowest competing phases, W₈O₂₁ (from the Materials Project, space group Pbam, with 116 atoms in its primitive cell) and W₂₅O₇₃ (from the Materials Project, space group P2/c, with 196 atoms in its primitive cell), went uncalculated, so the energy above the hull may be too low.", "A U works against bonds between atoms of Mo or W, and favours moments in their place: in our tests with r²SCAN, it removed the pairs of MoO₂'s measured structure, and took the real La₂Mo₂O₇ from 9 to 67 meV per atom above the hull. Here such atoms have moments and lie near enough to bond, so those moments, the structure and any gap may be false, and the crystal may seem more stable than it is."]}, "run_times": {"this_property": ["r²SCAN+U single point with band energies, 5 runs (12 atoms, 7×7×7 k-mesh, spin-polarised): from 12 s (bands at 89 k-points) to 39 s (bands at 320 k-points) on 16 vCPUs, summing to 2.1 min.", "BoltzTraP2, band interpolation and Boltzmann transport (12 atoms, 6 bands, 609 irreducible k-points): 10 s on 4 vCPUs (AMD EPYC).", "Together these used 35 vCPU-minutes."]}}